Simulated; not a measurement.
{"formula": "Y2Co(SO4)2(TeO3)2", "space_group": "P-1", "property": "pair of antisites", "of": {"defect": "Co and Y on each other's sites", "charge": 0}, "method": {"name": "r²SCAN+U (U = 2.3 eV on Co) supercell, relaxed in a fixed cell", "program": "dft", "known_error": "It wasn't checked against measurement; in our tests larger cells changed it by up to 0.52 eV, and may change it by more where the two atoms aren't neighbours or leave their sites."}, "notes": ["Two nearby atoms of unlike elements, from among Co, Te and Y, were exchanged in a ferromagnetic supercell of 105 atoms that repeats every 10.9 Å, and all atoms were relaxed in the fixed cell.", "Only the neutral defect was calculated, though in a crystal with a gap a charged one may cost less.", "The values leave out spin–orbit coupling.", "The remaining notes are on the crystal's structure and ground state.", "In our tests on oxides, the gap in r²SCAN with a U missed measured ones by 0.5 eV on average, and was about as often too wide as too narrow.", "r²SCAN+U can choose the wrong magnetic order, or give one to a crystal that really has none."], "caution": "Some of these results are doubtful; see the notes after them.", "structure": {"cell": {"a": 5.264, "b": 7.811, "c": 8.091, "alpha": 64.54, "beta": 72.82, "gamma": 85.86}, "sites": [["Y", "2i", 0.0813, 0.2517, 0.5181], ["Co", "1a", 0, 0, 0], ["Te", "2i", 0.5156, 0.2731, 0.8386], ["S", "2i", 0.2332, 0.7548, 0.7488], ["O", "2i", 0.0929, 0.5943, 0.7552], ["O", "2i", 0.1301, 0.7748, 0.929], ["O", "2i", 0.1796, 0.9254, 0.5859], ["O", "2i", 0.2498, 0.5612, 0.3963], ["O", "2i", 0.2526, 0.9228, 0.169], ["O", "2i", 0.276, 0.1942, 0.7491], ["O", "2i", 0.4789, 0.2711, 0.2865]], "relaxed_in": "r²SCAN+U (U = 2.3 eV on Co)", "starting_structure": "a calculated one from the Materials Cloud three-dimensional crystals database, as copied in the data set Massive Atomic Diversity"}, "values": {"energy_to_exchange_two_nearby_atoms_eV": 2.1}, "ground_state": {"method": "r²SCAN+U", "program": "dft", "energy_above_hull_meV_per_atom": 0, "magnetic_order": "ferromagnetic", "kind_of_order_is_decided_in_this_method": false}, "notes_on_the_results": {"notes": ["The cheapest pair is Co–Y (3.44 Å), whose exchange takes 2.10 eV.", "The mean distance to the atoms that were nearest to each site goes from 2.09 to 2.26 Å with Y on Co's site (6 O, which end at 2.14 to 2.36 Å) and from 2.36 to 2.33 Å with Co on Y's site (7 O, which end at 2.00 to 3.22 Å). Those atoms are each site's nearest before the swap, and needn't be so afterwards. The only distance that shortens by 0.4 Å or more, to under 3.6 Å, is O–Y, from 3.49 to 2.48 Å. One O atom moves by 0.7 Å.", "The exchanged atoms' moments: Co +2.6 μB, against +2.6 on its own site. Each is counted in a sphere whose size follows the atom's shortest bond, so part of a change can come from that. The crystal's gap in r²SCAN+U is 3.66 eV, and the swap leaves no level deep in it, and no free electrons or holes. Its empty levels lie down to about 0.2 eV under the conduction band.", "With a U, electrons can settle in several states. Those beside the swap weren't fully searched, and no start moved an electron between atoms, so a lower state may have been missed.", "A learned potential (PET-OMat) gave DFT its first guesses. It also pushed the atoms around this pair to look for other minima, and the lowest that it reached in that way led DFT to the same energy as another starting structure. Also relaxed: Te–Y (3.37 Å) from a pushed guess, 0.42 eV higher; Te–Y (3.37 Å) from its first guess, 0.55 eV higher; Te–Y (3.86 Å), 0.88 eV higher. Further pairs were relaxed only with that potential, which puts Co–Te (3.40 Å) and Co–Te (3.16 Å) higher, though it can misrank them.", "The remaining notes are on the crystal's structure and ground state.", "The magnetic order is undecided, since the lowest states are too close to rank with confidence."]}, "run_times": {"this_property": ["The learned potential PET-OMat, relaxations of a supercell with an antisite pair (105 atoms, 5 defect positions): 4.6 min on 16 vCPUs (AMD EPYC).", "r²SCAN+U relaxation in a fixed cell, 7 runs (105 atoms, 6 k-points, spin-polarised): from 1.7 min (6 steps) to 6.2 min (7 steps) on 16 vCPUs, summing to 25 min.", "r²SCAN+U single point, 5 runs (spin-polarised): from 12 s (21 atoms, 60 k-points) to 2.6 min (105 atoms, 6 k-points) on 16 vCPUs, summing to 7.0 min.", "Together these used 9.8 vCPU-hours.", "Its runs, timed or not, include those on the perfect crystal."]}}